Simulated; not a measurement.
{"formula": "Ca5Bi3O", "space_group": "I4/mcm", "property": "orbital make-up of the electronic states", "method": {"name": "r²SCAN+rVV10, with Löwdin's projections of the states", "program": "our DFT code", "known_error": "In our tests on 61 crystals, our DFT code and VASP agreed within 0.05 eV on a centre and 1 point on a share nine times in ten, but another choice of orbitals often changes a share by 10 to 60% of itself, and typically moves a centre by 0.1 eV, or by 0.3 for an early metal's d and 0.7 for a metal's p."}, "notes": ["Our DFT code projects the states on free atoms' orbitals, made orthogonal by Löwdin's method, and our own script averages over energy, so counts and shares are approximate.", "A shell's centre is the mean energy of the middle 80% of its filled states, over all its element's atoms, and its marks are the means around their 10% and 90% points. Its count includes its share of the bonds, so a formally empty shell has one too.", "What a shell has below the lowest energy that is counted, as in the 2s bands of N, O and F, is left out, so its count can be short.", "Energies are from the Fermi level, and states are counted down to −12 eV, or −17 for Bi 6s. A shell may have gaps between its marks, so its centre is a mean and needn't be a level. Weight in a distant band can pull a mark far out, and the centre too.", "Densities of states are of both spins, and are converged to about 5%, except beside narrow peaks and in dips. Those at the Fermi level are averaged over about 0.1 eV, so beside a steep edge they take in its tail.", "The rest of the states lies in shells that aren't named, such as most elements' outer s, or in no orbital, as between the atoms. Most metals' empty p shells aren't projected on, so their neighbours' counts and shares take in part of that weight.", "The empty d shell of Ca is projected on for the shares, and not for the counts.", "The d shell of Ca is wide enough to take in part of the neighbours' states, so its weight at the Fermi level can be too high.", "These states are calculated without spin–orbit coupling, which would split Bi 6p."], "values": {"filled_shells": {"Bi 6s": {"electrons_per_atom": 1.8, "centre_eV": -10.39, "lower_mark_eV": -11.0, "upper_mark_eV": -9.5}, "Bi 6p": {"electrons_per_atom": 4.7, "centre_eV": -1.82, "lower_mark_eV": -3.2, "upper_mark_eV": -0.7}, "O 2p": {"electrons_per_atom": 5.4, "centre_eV": -4.01, "lower_mark_eV": -4.2, "upper_mark_eV": -3.2}}, "states_at_the_fermi_level_per_eV_per_atom": 0.31, "mean_states_per_eV_per_atom_in_ranges_from_the_fermi_level": {"−1.5 to 0 eV": 0.49, "−0.3 to 0 eV": 0.37, "0 to 0.3 eV": 0.21, "0 to 1.5 eV": 0.099}, "shares_at_the_fermi_level_percent": {"Bi 6p": 61, "Ca 3d": 31, "Bi 6s": 2, "O 2p": 1, "the rest": 5}, "states_at_the_fermi_level_per_eV_per_atom_of_its_element": {"Ca 3d": 0.17, "Bi 6s": 0.015, "Bi 6p": 0.57, "O 2p": 0.019}}, "structure": {"cell": {"a": 8.345, "c": 14.527}, "sites": [["Ca", "4c", 0, 0, 0], ["Ca", "16l", 0.1451, 0.6451, 0.154], ["Bi", "4a", 0, 0, 0.25], ["Bi", "8h", 0.3509, 0.8509, 0], ["O", "4b", 0, 0.5, 0.25]], "relaxed_in": "r²SCAN+rVV10", "starting_structure": "a calculated one from the Alexandria database"}, "ground_state": {"method": "r²SCAN+rVV10", "program": "our DFT code", "energy_above_hull_meV_per_atom": 19, "magnetic_order": "none"}, "notes_on_the_results": {"notes": ["Within 1.5 eV of the Fermi level the density of states, per eV and atom and averaged over about 0.1 eV, is highest (1.01) at −1.45 eV. It stays above half of that from −2.23 to −0.83 eV. Unaveraged, it is under 0.002, as in a gap or a very light band, from about +0.92 to +1.17 eV."]}, "run_times": {"this_property": ["Our DFT code, r²SCAN+rVV10 single point with density of states, 2 runs (18 atoms, 5×5×5 k-mesh, 9×9×9 k-mesh for the density of states): 38 to 43 s each on 16 vCPUs (AMD EPYC).", "Of these, the runs added for the analysis of the shells (methods run: r²SCAN+rVV10) used 10 vCPU-minutes.", "Of these, the runs added for the analysis of the Fermi level (methods run: r²SCAN+rVV10) used 11 vCPU-minutes.", "A calculation may also rest on runs that weren't added for it."]}}